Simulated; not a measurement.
{"formula": "AgHg3As2Cl3", "space_group": "C2/c", "property": "Bader charges", "method": {"name": "r²SCAN+rVV10, with Bader's analysis of the density", "program": "our DFT code", "known_error": "In our tests on over 100 crystals, our DFT code's and VASP's mean charges of an element differed by 0.01 e in the median, and by about 0.3 e at most, in perchlorates, where our DFT code's match a calculation with all the electrons."}, "notes": ["A Bader charge is not an oxidation state: in a salt it's usually smaller, and in an alloy it also counts how the atoms share the space.", "Our own script averages the atoms' charges, and gives any maximum of the density on a bond between two like atoms of a non-metal or metalloid to those atoms.", "The values leave out spin–orbit coupling.", "The remaining notes are on the crystal's structure and ground state.", "r²SCAN+rVV10 puts Cu's and Ag's filled d levels too high, so such a compound's gap is typically 1 to 2 eV too narrow, and can close."], "structure": {"cell": {"a": 24.514, "b": 9.201, "c": 14.791, "beta": 123.91}, "sites": [["Ag", "4e", 0, 0.1407, 0.25], ["Ag", "8f", 0.17, 0.7193, 0.2739], ["Hg", "4a", 0, 0, 0], ["Hg", "4b", 0, 0.5, 0], ["Hg", "4e", 0, 0.689, 0.25], ["Hg", "8f", 0.1662, 0.0008, 0.5011], ["Hg", "8f", 0.1661, 0.209, 0.2488], ["Hg", "8f", 0.1692, 0.5016, 0.0046], ["As", "8f", 0.0673, 0.3643, 0.9501], ["As", "8f", 0.1001, 0.1431, 0.051], ["As", "8f", 0.2307, 0.1424, 0.4467], ["Cl", "4c", 0.25, 0.25, 0], ["Cl", "8f", 0.0624, 0.2444, 0.4391], ["Cl", "8f", 0.0769, 0.0782, 0.7486], ["Cl", "8f", 0.1131, 0.4861, 0.2515], ["Cl", "8f", 0.2366, 0.1116, 0.742]], "relaxed_in": "r²SCAN+rVV10", "starting_structure": "a measured one from the Crystallography Open Database"}, "values": {"mean_charges_e": {"Ag": 0.57, "Hg": 0.41, "As": 0.04, "Cl": -0.63}, "mean_basin_volumes_Å3": {"Ag": 23.8, "Hg": 25.7, "As": 22.4, "Cl": 28.4}}, "ground_state": {"method": "r²SCAN+rVV10", "program": "our DFT code", "energy_above_hull_meV_per_atom": 0, "magnetic_order": "none"}, "run_times": {"this_property": ["Our DFT code, r²SCAN+rVV10 single point with Bader charges (54 atoms, 36 k-points): 2.3 min on 16 vCPUs (Intel Xeon)."]}}